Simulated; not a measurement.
{"material": "amorphous Al₅₂Hf₄₈ oxide", "family": "amorphous high-κ oxides", "design": {"base": "Hf", "second": "Al", "second_percent": 52, "third": null, "third_percent": 0, "fourth": null, "fourth_percent": 0, "nitrogen": 0}, "nominal_atomic_percent": {"Al": 18.98, "Hf": 17.52, "O": 63.5}, "method": "One cell of this glass, which learned potentials quenched from the melt and DFT then relaxed. One cell's values scatter about the glass's. Springs kept the hot anions from pairing. So fast a quench leaves more disorder than a real glass has, and the composition may really crystallise or unmix. VASP then calculated the cells in r²SCAN+rVV10 at one k-point, without spin. A cell counts as relaxed if no force is over 0.15 eV/Å. A learned potential proposes how the ions follow a strain or a field, and directions in which it slides are pinned. That can leave one cell's modulus a fifth too high. The moduli are Voigt's averages, an upper bound. Neighbours are counted within 1.32 times the cation's usual distance to its three nearest anions, and their means are over the cations. The mean bond length averages each kind of bond's median. The formation energy is from the elements' crystals and molecules, whose runs had their own cutoff and k-meshes, with no correction. The electrons' responses are plain r²SCAN's. The spectrum is of independent electrons on a finer mesh, with the empty bands raised by HSE06's shift. Tauc's line is fitted where α is 30,000 to 200,000 per cm, and no gap is given where it ends well below the cells' lowest transitions. The index is at 633 nm, from ε∞ in a finite field, with that spectrum's dispersion.", "check_against_measurements": {"summary": "Against measurements on dense films and bulk glasses of oxides and oxynitrides, this method's mean error, and its root-mean-square error in a change, were: density 1% low and 5% (45 cases); Young's modulus 18% low and 21% (29 cases); index 1% high and 3% (34 cases); dielectric constant κ 3% low and 37% (76 cases); Tauc gap 13% low and 23% (31 cases, and 1 with no value). Over amorphous materials of all sorts, they were 1% high and 2% for 50 bond lengths, and 1% high and 13% for 53 coordination numbers. No formation energy or thermal conductivity was compared.", "properties": {"density": {"bar": "met", "least_change_taken_as_resolved": "12%"}, "Young's modulus": {"bar": "missed, with an error in a change of 21% (23% among films), against a bar of 11% and 64% for predicting no change", "least_change_taken_as_resolved": "26%"}, "refractive index": {"bar": "missed, with an error in a change of 4.1% among films, against a bar of 3.5% and 19% for predicting no change", "least_change_taken_as_resolved": "7%"}, "dielectric constant κ": {"bar": "missed, with an error in a change of 37% (45% among films), against a bar of 15% and 90% for predicting no change", "least_change_taken_as_resolved": "57%"}, "Tauc gap": {"bar": "missed, with an error in a change of 23%, against a bar of 9% and 39% for predicting no change", "least_change_taken_as_resolved": "26%"}, "mean bond length": {"bar": "missed, with an error in a change of 2.7% among films, against a bar of 2% and 22% for predicting no change", "least_change_taken_as_resolved": "4%"}, "mean coordination number": {"bar": "missed, with an error in a change of 13% (15% among films), against a bar of 10% and 69% for predicting no change", "least_change_taken_as_resolved": "17%"}}}, "atoms_in_the_cell": {"Al": 20, "Hf": 18, "O": 66}, "density_g_per_cm3": 6.531, "youngs_modulus_gpa": 166.499, "mean_coordination": 5.237, "mean_bond_length_angstrom": 1.965, "formation_energy_ev_per_atom": -3.484, "static_dielectric_constant": 12.308, "refractive_index": 1.887, "tauc_gap_ev": 5.957, "bulk_modulus_gpa": 148.249, "shear_modulus_gpa": 63.413, "electronic_dielectric_constant": 3.481, "hse06_gap_between_levels_at_gamma_ev": 5.616, "failures": [], "structure_from_the_learned_potential": {"cubic_cell_side_angstrom": 10.697, "positions_angstrom": {"Al": [[3.757, 6.646, 4.374], [1.426, 4.37, 0.06], [8.956, 8.235, 4.814], [7.715, 3.871, 7.106], [8.353, 0.979, 2.942], [7.204, 1.864, 9.866], [2.934, 8.677, 2.187], [7.071, 9.648, 6.777], [8.558, 6.545, 2.107], [1.794, 3.956, 5.663], [4.604, 7.921, 6.866], [5.967, 2.369, 4.877], [0.762, 9.469, 5.841], [9.574, 5.492, 9.697], [2.265, 9.916, 7.82], [8.278, 3.899, 1.435], [10.548, 9.059, 2.615], [6.738, 6.706, 10.406], [4.53, 6.165, 1.541], [9.877, 5.439, 5.822]], "Hf": [[8.917, 0.921, 5.794], [7.82, 9.59, 0.784], [10.067, 2.933, 8.287], [3.64, 3.319, 3.323], [6.645, 5.629, 4.211], [2.686, 2.866, 8.345], [1.048, 5.818, 2.803], [4.891, 4.765, 7.201], [4.037, 10.341, 4.955], [0.72, 7.938, 10.584], [0.325, 2.354, 2.898], [4.25, 8.654, 9.909], [7.906, 6.841, 7.522], [1.599, 0.735, 10.456], [4.988, 3.49, 0.228], [1.736, 6.505, 7.951], [9.509, 10.2, 8.776], [4.977, 0.374, 1.28]], "O": [[8.001, 7.222, 3.752], [5.834, 9.561, 0.229], [6.68, 5.216, 7.867], [0.969, 5.432, 6.345], [3.701, 4.608, 1.591], [2.09, 4.809, 9.055], [2.418, 7.352, 3.27], [3.312, 10.338, 0.22], [8.13, 9.667, 5.31], [2.275, 10.444, 5.931], [9.586, 8.992, 10.515], [5.7, 5.487, 0.409], [7.456, 7.575, 1.1], [3.951, 9.951, 2.89], [8.234, 8.788, 8.038], [10.641, 8.893, 4.383], [9.107, 2.814, 6.405], [7.997, 5.141, 5.673], [6.171, 3.185, 6.414], [9.096, 10.018, 2.345], [0.976, 9.738, 9.29], [2.242, 2.701, 10.386], [7.643, 5.004, 2.625], [7.034, 3.197, 0.431], [3.871, 7.704, 1.04], [5.49, 1.523, 10.272], [1.101, 3.958, 1.884], [9.949, 1.044, 4.035], [1.028, 2.95, 7.12], [4.516, 3.681, 8.974], [6.904, 0.42, 1.986], [4.411, 1.62, 4.424], [7.895, 0.45, 7.477], [9.058, 2.486, 2.134], [5.033, 5.829, 5.479], [1.301, 9.123, 1.595], [6.366, 7.915, 6.665], [3.928, 8.23, 5.252], [4.21, 2.204, 1.717], [10.53, 1.306, 9.339], [2.44, 7.689, 9.57], [0.99, 1.091, 1.629], [3.923, 9.208, 7.96], [8.159, 6.484, 9.476], [10.388, 10.51, 6.805], [3.349, 3.627, 6.512], [7.998, 2.897, 8.689], [1.287, 6.106, 0.746], [1.802, 2.739, 4.281], [2.583, 0.876, 8.502], [5.669, 7.484, 9.289], [9.13, 5.33, 0.793], [5.57, 10.383, 6.102], [5.077, 6.548, 3.137], [3.738, 6.476, 7.487], [9.331, 4.972, 7.742], [7.433, 1.538, 4.407], [5.553, 3.792, 3.823], [10.525, 4.005, 9.935], [8.124, 0.381, 10.118], [10.211, 7.329, 2.235], [1.428, 8.385, 7.053], [10.437, 5.066, 4.121], [9.443, 7.178, 6.14], [2.701, 5.072, 4.209], [0.026, 6.745, 9.131]]}}, "structure_relaxed_by_dft": {"cubic_cell_side_angstrom": 10.692, "positions_angstrom": {"Al": [[3.754, 6.647, 4.364], [1.441, 4.369, 0.067], [8.956, 8.232, 4.81], [7.708, 3.864, 7.101], [8.349, 0.972, 2.942], [7.184, 1.86, 9.854], [2.937, 8.678, 2.17], [7.07, 9.641, 6.775], [8.553, 6.539, 2.106], [1.789, 3.947, 5.669], [4.608, 7.919, 6.853], [5.959, 2.369, 4.875], [0.757, 9.464, 5.842], [9.578, 5.487, 9.694], [2.263, 9.91, 7.818], [8.269, 3.894, 1.433], [10.546, 9.06, 2.614], [6.736, 6.697, 10.399], [4.524, 6.161, 1.533], [9.878, 5.426, 5.815]], "Hf": [[8.908, 0.92, 5.79], [7.808, 9.59, 0.786], [10.056, 2.93, 8.291], [3.637, 3.321, 3.331], [6.638, 5.645, 4.213], [2.695, 2.869, 8.344], [1.052, 5.816, 2.796], [4.893, 4.764, 7.2], [4.035, 10.338, 4.952], [0.717, 7.942, 10.578], [0.317, 2.36, 2.9], [4.253, 8.656, 9.898], [7.913, 6.834, 7.52], [1.593, 0.734, 10.451], [4.973, 3.486, 0.226], [1.747, 6.503, 7.955], [9.5, 10.197, 8.776], [4.965, 0.375, 1.284]], "O": [[7.996, 7.222, 3.748], [5.831, 9.566, 0.223], [6.685, 5.214, 7.862], [0.969, 5.425, 6.35], [3.685, 4.609, 1.588], [2.107, 4.81, 9.063], [2.42, 7.352, 3.254], [3.305, 10.325, 0.227], [8.136, 9.662, 5.315], [2.271, 10.436, 5.925], [9.577, 8.996, 10.515], [5.693, 5.477, 0.399], [7.453, 7.566, 1.097], [3.951, 9.948, 2.889], [8.235, 8.782, 8.037], [10.635, 8.895, 4.381], [9.106, 2.815, 6.404], [7.994, 5.136, 5.673], [6.165, 3.182, 6.413], [9.091, 10.015, 2.346], [0.968, 9.735, 9.279], [2.26, 2.696, 10.386], [7.631, 4.998, 2.624], [7.028, 3.187, 0.428], [3.875, 7.702, 1.029], [5.471, 1.525, 10.268], [1.099, 3.951, 1.877], [9.946, 1.037, 4.037], [1.03, 2.948, 7.129], [4.521, 3.682, 8.962], [6.892, 0.419, 1.993], [4.401, 1.623, 4.425], [7.889, 0.452, 7.477], [9.051, 2.483, 2.135], [5.027, 5.838, 5.477], [1.301, 9.121, 1.589], [6.371, 7.907, 6.65], [3.922, 8.228, 5.243], [4.226, 2.208, 1.733], [10.518, 1.309, 9.358], [2.434, 7.703, 9.56], [1.009, 1.099, 1.638], [3.923, 9.202, 7.948], [8.161, 6.471, 9.475], [10.385, 10.51, 6.809], [3.348, 3.63, 6.505], [7.991, 2.891, 8.683], [1.297, 6.107, 0.746], [1.792, 2.744, 4.283], [2.579, 0.873, 8.502], [5.679, 7.486, 9.281], [9.134, 5.326, 0.797], [5.572, 10.374, 6.093], [5.077, 6.548, 3.127], [3.74, 6.479, 7.486], [9.331, 4.967, 7.743], [7.426, 1.533, 4.406], [5.548, 3.799, 3.834], [10.537, 4.006, 9.928], [8.108, 0.38, 10.113], [10.208, 7.325, 2.24], [1.421, 8.378, 7.054], [10.436, 5.043, 4.115], [9.444, 7.168, 6.126], [2.701, 5.079, 4.207], [0.029, 6.744, 9.127]]}}, "run_times": ["melt and quench on the learned potential PET-MAD-S 1.6, 6 runs (96 to 104 atoms): 3,528 to 4,464 s each on 4 vCPUs (Intel Xeon).", "r²SCAN+rVV10 relaxation in VASP, 6 runs (96 to 104 atoms): 186 to 567 s each on 16 vCPUs (AMD EPYC, Intel Xeon).", "r²SCAN response to a field in VASP, 4 runs (96 to 104 atoms): 713 to 1,488 s each on 16 vCPUs (AMD EPYC, Intel Xeon).", "r²SCAN+rVV10 force constants in VASP, 4 runs (96 to 104 atoms): 436 to 509 s each on 16 vCPUs (Intel Xeon).", "r²SCAN+rVV10 elastic constants in VASP, 6 runs (96 to 104 atoms): 634 to 1,159 s each on 16 vCPUs (AMD EPYC, Intel Xeon).", "HSE06 levels in VASP, 4 runs (96 to 104 atoms): 112 to 188 s each on 16 vCPUs (AMD EPYC, Intel Xeon).", "r²SCAN optical spectrum in VASP, 4 runs (96 to 104 atoms): 431 to 825 s each on 16 vCPUs (AMD EPYC, Intel Xeon)."]}